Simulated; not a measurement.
{"formula": "Cu3Ir4O12", "space_group": "Im-3", "property": "plasma frequency and Fermi velocity", "method": {"name": "r²SCAN+U (U = 3 eV on Cu)", "program": "The DFT code and BoltzTraP2 26.3.1", "known_error": "In our tests on 28 metals, its plasma frequencies missed the measured ones by 13% in the median and were mostly too high, most of all in the magnets Fe and FeSn, at 1.7 and 2.6 times the measured."}, "notes": ["BoltzTraP2 interpolated the bands from 159 irreducible k-points. The sums over the Fermi surface are at 300 K, without spin–orbit coupling. The plasma frequency is Drude's, unscreened. All electrons are taken to have one mean free path λ, which isn't calculated. Correlations that make electrons heavier are left out.", "These figures depend on the U, and this method can leave a real Mott insulator metallic.", "These are the figures of the magnetic order that is given, and can change much with that order.", "The remaining notes are on the crystal's structure and ground state.", "The magnetic orders were compared without spin–orbit coupling, which is strong on Ir, and can change which is lowest.", "r²SCAN+U can choose the wrong magnetic order, or give one to a crystal that really has none."], "caution": "The crystal's structure or ground state is in some doubt; see the notes after the results.", "values": {"plasma_frequency_eV": 2.01, "rms_fermi_velocity_1e5_m_per_s": 1.91, "resistivity_times_mean_free_path_1e-16_ohm_m2": 29.5, "spin_polarisation_of_current_percent": -64}, "structure": {"cell": {"a": 7.408}, "sites": [["Cu", "6b", 0, 0.5, 0.5], ["Ir", "8c", 0.25, 0.25, 0.25], ["O", "24g", 0, 0.1822, 0.3135]], "relaxed_in": "r²SCAN+U (U = 3 eV on Cu)", "starting_structure": "a calculated one from the Alexandria database"}, "ground_state": {"method": "r²SCAN+U", "program": "dft", "energy_above_hull_meV_per_atom": 62, "magnetic_order": "ferromagnetic", "kind_of_order_is_decided_in_this_method": false}, "notes_on_the_results": {"notes": ["The mean plasma frequency is 0.86 eV for the majority spin and 1.81 eV for the minority spin, which add in squares. In these sums the two spins have 0.30 and 0.15 states per eV and atom, with root-mean-square velocities of 1.00 and 3.00 × 10⁵ m/s. With one relaxation time, the current's spin polarisation is 64%, in favour of the minority spin.", "The remaining notes are on the crystal's structure and ground state.", "The magnetic order is undecided, since the lowest states are too close to rank with confidence.", "The crystal comes out as a metal with its U, which suits insulators: a U favours moments, and an order of charges or orbitals that would open a gap can be missed."]}, "run_times": {"this_property": ["r²SCAN+U single point with band energies, 5 runs (19 atoms, 8×8×8 k-mesh, spin-polarised): from 18 s (bands at 35 k-points) to 57 s (bands at 320 k-points) on 16 vCPUs (AMD EPYC), summing to 2.9 min.", "BoltzTraP2, band interpolation and Boltzmann transport, 3 runs (19 atoms): from 5 s (16 bands, 35 irreducible k-points) to 5 s (16 bands, 159 irreducible k-points) on 4 vCPUs (Intel Xeon), summing to 15 s.", "Together these used 47 vCPU-minutes."]}}